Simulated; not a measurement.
{"formula": "Cs2CoI5", "space_group": "I4mm", "property": "band gap", "method": {"name": "HSE06, without phonons or spin–orbit coupling", "program": "dft", "known_error": "In our tests on 44 magnetic insulators of 3d metals, HSE06 missed the measured gap, mostly an edge of absorption, by 0.7 eV on average, and was usually too wide."}, "notes": ["The least direct gap is taken within one spin.", "Spin–orbit coupling, which is left out, may narrow or close this gap.", "In our tests on 207 iodides, it took 0.2 eV off the gap in the median, and up to 0.5.", "HSE06 can hold up moments and open a false gap in a compound that is really a metal, as many with one d electron or a mixed valence are.", "HSE06 with spin–orbit coupling isn't set up here for magnets.", "Coordinates of k are in the reciprocal axes of the conventional cell.", "The remaining notes are on the crystal's structure and ground state.", "r²SCAN+U+rVV10 can choose the wrong magnetic order, or give one to a crystal that really has none."], "structure": {"cell": {"a": 8.278, "c": 10.48}, "sites": [["Cs", "4b", 0, 0.5, 0], ["Co", "2a", 0, 0, 0.2061], ["I", "2a", 0, 0, 0.9489], ["I", "8c", 0.2251, 0.2251, 0.2515]], "relaxed_in": "r²SCAN+U+rVV10 (U = 2.3 eV on Co)", "starting_structure": "a guess, made by putting other elements into a known structure and scaling its cell"}, "values": {"band_gap_eV": 0.4, "gap_type": "indirect", "valence_top_at": "Γ", "conduction_bottom_at": "zone-boundary point k = (0.5, 0.5, 0.5)", "least_direct_gap_eV": 0.46, "least_direct_gap_at": "zone-boundary point k = (0.5, 0.5, 0)", "band_gap_with_spin_orbit_eV": null, "sizes_of_the_largest_moments_within_atomic_spheres_μB": {"Co": 2.42}}, "ground_state": {"method": "r²SCAN+U+rVV10", "program": "dft", "energy_above_hull_meV_per_atom": 97, "band_gap_eV": 0.17, "band_gap_with_spin_orbit_eV": 0.0, "magnetic_order": "ferromagnetic"}, "notes_on_the_results": {"notes": ["Both edges belong to the majority spin."]}, "run_times": {"this_property": ["HSE06 single point with band energies, 3 runs (8 atoms, 3×3×3 k-mesh, spin-polarised): from 62 s to 2.6 min (both of those: bands at 7 k-points) on 16 vCPUs (Intel Xeon), summing to 5.9 min.", "PBEsol+U single point, 2 runs (8 atoms, 2×2×2 k-mesh, spin-polarised): 9 to 13 s each on 4 vCPUs (Intel Xeon).", "PBEsol+U search for the lowest filling of the orbitals (8 atoms, 2×2×2 k-mesh, spin-polarised, light settings): 38 s on 4 vCPUs (Intel Xeon).", "Together these used 99 vCPU-minutes."]}}